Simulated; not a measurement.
{"formula": "KNa2SbF6", "space_group": "R3", "property": "orbital make-up of the electronic states", "method": {"name": "r²SCAN, with Löwdin's projections of the states", "program": "our DFT code", "known_error": "In our tests on 61 crystals, our DFT code and VASP agreed within 0.05 eV on a centre and 1 point on a share nine times in ten, but another choice of orbitals often changes a share by 10 to 60% of itself, and typically moves a centre by 0.1 eV, or by 0.3 for an early metal's d and 0.7 for a metal's p."}, "notes": ["Our DFT code projects the states on free atoms' orbitals, made orthogonal by Löwdin's method, and our own script averages over energy, so counts and shares are approximate.", "A shell's centre is the mean energy of the middle 80% of its filled states, over all its element's atoms, and its marks are the means around their 10% and 90% points. Its count includes its share of the bonds, so a formally empty shell has one too.", "What a shell has below the lowest energy that is counted, as in the 2s bands of N, O and F, is left out, so its count can be short.", "Energies are from the valence-band top, and states are counted down to −12 eV, or −17 for K 3p and Sb 5s. A shell may have gaps between its marks, so its centre is a mean and needn't be a level. Weight in a distant band can pull a mark far out, and the centre too.", "The shares of the highest filled and the lowest empty state are means over any states that are degenerate with them. Those within 0.3 eV can differ, since a flatter band nearby can outweigh that state.", "The rest of the states lies in shells that aren't named, such as most elements' outer s, or in no orbital, as between the atoms. At the lowest empty state it is so large that the named shells are a poor description. Most metals' empty p shells aren't projected on, so their neighbours' counts and shares take in part of that weight.", "These states are calculated without spin–orbit coupling, which would split Sb 5p.", "The remaining notes are on the crystal's structure and ground state.", "The gap of a halide in r²SCAN is typically 25 to 35% too narrow, by our tests."], "values": {"filled_shells": {"K 3p": {"electrons_per_atom": 6.0, "centre_eV": -11.43, "lower_mark_eV": -11.5, "upper_mark_eV": -11.4}, "Sb 5s": {"electrons_per_atom": 1.7, "centre_eV": -5.46, "lower_mark_eV": -8.3, "upper_mark_eV": 0.0}, "Sb 5p": {"electrons_per_atom": 1.2, "centre_eV": -4.19, "lower_mark_eV": -5.0, "upper_mark_eV": -0.6}, "F 2p": {"electrons_per_atom": 5.7, "centre_eV": -3.13, "lower_mark_eV": -5.0, "upper_mark_eV": -2.1}}, "shares_within_0.3_eV_of_the_valence_band_top_percent": {"F 2p": 59, "Sb 5s": 28, "Sb 5p": 8, "the rest": 4}, "shares_within_0.3_eV_of_the_conduction_band_bottom_percent": {"Sb 5p": 47, "F 2p": 14, "Sb 5s": 3, "the rest": 35}, "shares_of_the_highest_filled_state_percent": {"F 2p": 59, "Sb 5s": 30, "Sb 5p": 9, "the rest": 2}, "shares_of_the_lowest_empty_state_percent": {"Sb 5p": 41, "F 2p": 15, "Sb 5s": 4, "the rest": 40}}, "structure": {"cell": {"a": 6.116, "c": 14.17}, "sites": [["K", "3a", 0, 0, 0], ["Na", "3a", 0, 0, 0.2313], ["Na", "3a", 0, 0, 0.7433], ["Sb", "3a", 0, 0, 0.515], ["F", "9b", 0.0382, 0.3394, 0.8123], ["F", "9b", 0.1055, 0.6971, 0.2812]], "relaxed_in": "r²SCAN", "starting_structure": "a calculated one from the Alexandria database"}, "ground_state": {"method": "r²SCAN", "program": "our DFT code", "energy_above_hull_meV_per_atom": 35, "magnetic_order": "none"}, "notes_on_the_results": {"notes": ["The highest energy at which K 3p holds most of the states is −11.39 eV, and the next band begins 3.00 eV above that."]}, "run_times": {"this_property": ["Our DFT code, r²SCAN single point with density of states (10 atoms, 5×5×5 k-mesh, 11×11×11 k-mesh for the density of states): 33 s on 16 vCPUs (Intel Xeon)."]}}